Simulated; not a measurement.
{"formula": "Ag5PSe4Br2", "space_group": "Amm2", "property": "spin–orbit splittings at the band edges", "method": {"name": "r²SCAN with spin–orbit coupling", "program": "dft", "known_error": "In our tests on 11 semiconductors with no atom heavier than tellurium, r²SCAN's split-off energies were typically 5% under the measured ones (in Carrier and Wei, arXiv:cond-mat/0403409), while its gaps are usually too narrow, and its spin splittings have had only one test against measurement (Sakano et al., arXiv:1205.3005)."}, "notes": ["The bands, and so the gap, were made self-consistent with spin–orbit coupling, with no atom moved.", "Coordinates of k are in the reciprocal axes of the conventional cell.", "The remaining notes are on the crystal's structure and ground state.", "r²SCAN+rVV10 puts Cu's and Ag's filled d levels too high, so such a compound's gap is typically 0.6 to 1.1 eV too narrow, and can close."], "structure": {"cell": {"a": 7.753, "b": 11.756, "c": 6.317}, "sites": [["Ag", "2a", 0, 0, 0], ["Ag", "8f", 0.279, 0.1998, 0.4494], ["P", "2b", 0.5, 0, 0.0541], ["Se", "4c", 0.265, 0, 0.2573], ["Se", "4e", 0.5, 0.1484, 0.8301], ["Br", "4d", 0, 0.1687, 0.7036]], "relaxed_in": "r²SCAN+rVV10", "starting_structure": "a calculated one, made by putting other elements into a structure from the Materials Project or the Crystallography Open Database and relaxing it with the learned potential PET-OMat"}, "values": {"r²SCAN_gap_without_the_coupling_eV": 1.23, "r²SCAN_gap_with_the_coupling_eV": 1.23, "valence_top_at": "near k = (0.08, 1, 0.17)", "conduction_bottom_at": "Γ", "valence_spin_splitting_meV": 7, "conduction_spin_splitting_meV": 0, "conduction_spin_splitting_coefficient_α_eV_Å": 0.1}, "ground_state": {"method": "r²SCAN+rVV10", "program": "dft", "energy_above_hull_meV_per_atom": 0, "magnetic_order": "none"}, "notes_on_the_results": {"notes": ["Without the coupling, neither edge is a threefold level that lies clear of the other bands, so no split-off energy is given.", "Spins at the valence edge: the band's two branches lie 7.1 meV apart. The edge lies 0.179 Å⁻¹ from the zone-boundary point k = (0, 1, 0), where time reversal makes them meet, and 4.6 meV higher than the band there. Near that point they part by 2αk, with α of 0.17 eV Å along [0 1 0] and next to nothing across it. But the edge lies in a direction in which they part far less, so it has been moved by something else, and no linear coefficient describes it.", "Spins at the conduction edge: the band's two branches lie within 1 meV of each other. Near Γ they part by 2αk, with a linear coefficient α of 0.10 eV Å along [0 1 0], under 0.05 along [1 0 0], and next to nothing at right angles to both. The spins mix Rashba's pattern with Dresselhaus's. Their component along any one axis makes up at most 90% of their squared length, with each direction of k weighted by its splitting squared. Rashba's pattern makes up 80% of the spins' squared length, with the same weights."]}, "run_times": {"this_property": ["r²SCAN single point, 2 runs (12 atoms): 13 s (36 k-points) and 31 s (144 k-points) on 4 vCPUs (Intel Xeon).", "r²SCAN single point with band energies (12 atoms, 36 k-points, bands at 67 k-points): 16 s on 16 vCPUs (Intel Xeon).", "r²SCAN single point with band energies (12 atoms, 36 k-points, bands at 33 k-points): 34 s on 4 vCPUs (Intel Xeon).", "r²SCAN+SOC single point with band energies (12 atoms, 36 k-points, with a search for the band edges over many further k-points): 81 s on 16 vCPUs (Intel Xeon).", "Together these used 31 vCPU-minutes."]}}